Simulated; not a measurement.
{"formula": "Tl3YNp2Te6", "space_group": "C2/m", "property": "magnetic ground state among collinear orders", "method": {"name": "r²SCAN+rVV10", "program": "dft", "known_error": "On compounds of Ce, Yb and the actinides in our tests, it told rightly whether a magnet has a net moment or is an antiferromagnet in 29 of 41, and gave moments to 30 of 43 that have no magnetic order."}, "notes": ["The moments are spins alone, and a site's is that within a sphere whose radius is about 0.4 of its atom's shortest bond.", "A label such as Te1 counts that element's sites, in the structure's order.", "A partly filled 5f shell has several states in r²SCAN, and a calculation can end in one that is up to 0.1 eV per atom above the lowest, with another gap and another ranking of the magnetic orders.", "The moments on neptunium are the spins alone, without the orbital moment, which opposes the spin and is usually as large or larger. The real moments on neptunium, and their order, may be quite different, or they may vanish.", "The ground state leaves out spin–orbit coupling, which may narrow or close its gap.", "With moments on an open 5f shell, the gap in r²SCAN+rVV10 was typically one to two thirds of HSE06's in our tests, both without spin–orbit coupling, which may narrow them."], "caution": "Some of these results are doubtful; see the notes after them.", "values": {"magnetic_order": "ferromagnetic", "kind_of_order_is_decided_in_this_method": false, "net_moment_μB_per_formula_unit": 8.0, "magnetisation_T": 0.22, "site_moments_μB": {"Np": 3.84, "Te1": -0.03, "Te2": -0.03}, "list_of_orders": null}, "structure": {"cell": {"a": 7.787, "b": 13.427, "c": 8.482, "beta": 107.59}, "sites": [["Tl", "2a", 0, 0, 0], ["Tl", "4g", 0, 0.3317, 0], ["Y", "2d", 0, 0.5, 0.5], ["Np", "4h", 0, 0.1668, 0.5], ["Te", "4i", 0.2467, 0, 0.7205], ["Te", "8j", 0.2367, 0.3362, 0.7187]], "relaxed_in": "r²SCAN+rVV10", "starting_structure": "a calculated one from the Alexandria database"}, "ground_state": {"method": "r²SCAN+rVV10", "program": "dft", "energy_above_hull_meV_per_atom": 0}, "notes_on_the_results": {"notes": ["The magnetic order is undecided, since the lowest states are too close to rank with confidence. One of them has opposed spins and no net moment, and the values are for another.", "No state is clearly lower than this one, of those found from 12 collinear starts. With the two compared states relaxed and with the full k-points, the best other state (spins opposed in 1/3 of the pairs at 4.49 Å and none at 8.48 Å) lies 0.1 meV per Np lower. That is so slight that parallel spins are shown by convention.", "The rougher runs and the final ones disagree by far more than their k-points explain, so they probably reached different fillings of the orbitals. So the differences from parallel spins in rougher runs aren't couplings of the spins, and the order is in doubt.", "Two rougher runs on one structure, from the same starting spins, ended 34 meV per atom apart, probably in different states of the electrons, so the differences between the crystal's magnetic orders are in doubt.", "Its bands and formation energy have no values with spin–orbit coupling, since the further runs for that didn't find the crystal's gap again, even without the coupling.", "The sizes of their spin moments in μB with the coupling, and in brackets without it, are: Np 3.69 (3.84), net 7.75 (8.00) per formula unit."]}}